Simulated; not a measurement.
{"formula": "YCoO3", "space_group": "Pnma", "property": "band gap under pressure", "method": {"name": "r²SCAN+U (U = 2.3 eV on Co), from cells of slightly less and more volume with the shape and atoms relaxed, at 0 K", "program": "dft", "known_error": "In our tests of r²SCAN on nine mostly stiff crystals without moments, the gap's dE/d ln V was on average 1.0 eV from the measured one and its dE/dP 7 meV per GPa, though a soft crystal's error per GPa can be many times that."}, "notes": ["The remaining notes are on the crystal's structure and ground state.", "A real form can lie above another if it is made at high pressure or temperature. DFT can also misrank two forms, as r²SCAN puts rutile above anatase, and hcp Co above bcc.", "In a compound of low-spin Fe, Co or Ni without moments, the gap in r²SCAN+U can be too wide as well as too narrow."], "caution": "Some of these results are doubtful; see the notes after them.", "structure": {"cell": {"a": 5.404, "b": 7.372, "c": 5.145}, "sites": [["Y", "4c", 0.0678, 0.25, 0.4825], ["Co", "4a", 0, 0, 0], ["O", "4c", 0.4737, 0.25, 0.5961], ["O", "8d", 0.2004, 0.5488, 0.6956]], "relaxed_in": "r²SCAN+U (U = 2.3 eV on Co)", "starting_structure": "a calculated one from the Materials Project"}, "values": {"gap_slope_with_pressure_meV_per_GPa": 5.9, "gap_slope_with_log_volume_eV": -1.29, "least_direct_gap_slope_with_log_volume_eV": -0.8, "hydrostatic_bulk_modulus_GPa": 219}, "ground_state": {"method": "r²SCAN+U", "program": "dft", "energy_above_hull_meV_per_atom": 17, "band_gap_eV": 1.92, "magnetic_order": "none"}, "notes_on_the_results": {"notes": ["With 2% less and more volume (steps of 0.02 in ln V), and the shape and atoms relaxed, the pressure changes by +4.57 and −4.19 GPa, which is a bulk modulus of 219 GPa. Each 1% of volume changes a by 0.35%, b by 0.31% and c by 0.33%.", "The r²SCAN+U gap changes by +26 meV when squeezed and by −26 meV when stretched, so dE/d ln V is −1.29 eV and dE/dP is 5.9 meV per GPa.", "The least direct gap changes by +16 meV when squeezed and by −16 meV when stretched, so its dE/d ln V is −0.80 eV and its dE/dP is 3.7 meV per GPa.", "A slope of under 1 eV in the volume is within the method's error, so even its sign is unsure.", "The remaining notes are on the crystal's structure and ground state.", "The crystal lies 17 meV per atom above another structure of this formula, one from our own calculations in space group P2_1/m."]}, "run_times": {"this_property": ["r²SCAN+U relaxation in a fixed cell, 6 runs (20 atoms, 200 k-points): from 14 s (2 steps) to 26 s (4 steps) on 16 vCPUs (AMD EPYC), summing to 1.9 min.", "r²SCAN+U single point with band energies, 3 runs (20 atoms, 200 k-points, bands at 44 k-points): 12 to 14 s each on 16 vCPUs (AMD EPYC), summing to 39 s.", "Together these used 42 vCPU-minutes."]}}